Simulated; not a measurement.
{"formula": "LaCo2GaC", "space_group": "Cmcm", "property": "electric field gradients and quadrupole couplings", "method": {"name": "r²SCAN", "program": "dft", "known_error": "In our tests on 74 crystals, none a known magnet or with a U, 83 quadrupole couplings lay typically 10% from the measured ones, but small ones can be far off, and in four salts with nearly degenerate d orbitals Fe's Mössbauer splittings were mostly 1.6 to 3 times too large."}, "notes": ["The gradients are for atoms at rest. Vzz is the tensor's principal value of largest size. A coupling is the size of eQVzz/h, for the isotope's tabulated quadrupole moment Q (Stone, IAEA, INDC(NDS)-0833, 2021).", "The gradients are those of the magnetic state, whose order, uneven filling of the orbitals or slight distortion can give a site a gradient or an asymmetry that the structure's symmetry forbids. Where it makes a site's atoms differ, the largest is given. An NQR line leaves out the hyperfine field of that order, which would split it.", "The remaining notes are on the crystal's structure and ground state.", "r²SCAN puts the magnetic metals Cr, Fe and Co too low in energy beside many of their compounds, so one that has been made can seem unstable, most of all where that element is among its competing phases.", "r²SCAN can give a metal moments that are too large, or that the real one lacks, and can choose the wrong order."], "caution": "Some of these results are doubtful; see the notes after them.", "values": {"sites": {"La": {"Vzz_1e21_V_per_m2": -10.4, "asymmetry": 0.28, "isotope": "139La", "quadrupole_coupling_size_MHz": 51.6, "highest_NQR_line_MHz": 11.0}, "Co": {"Vzz_1e21_V_per_m2": -2.36, "asymmetry": 0.49, "isotope": "59Co", "quadrupole_coupling_size_MHz": 24.0, "highest_NQR_line_MHz": 5.01}, "Ga": {"Vzz_1e21_V_per_m2": 7.37, "asymmetry": 0.53, "Vzz_axis": "along b", "isotope": "69Ga", "quadrupole_coupling_size_MHz": 30.5, "highest_NQR_line_MHz": 15.9}, "C": {"Vzz_1e21_V_per_m2": -2.76, "asymmetry": 0.26}}}, "structure": {"cell": {"a": 4.116, "b": 10.789, "c": 6.831}, "sites": [["La", "4c", 0, 0.4408, 0.25], ["Co", "8f", 0, 0.1576, 0.0692], ["Ga", "4c", 0, 0.7257, 0.25], ["C", "4a", 0, 0, 0]], "relaxed_in": "r²SCAN", "starting_structure": "a calculated one from the Alexandria database"}, "ground_state": {"method": "r²SCAN", "program": "dft", "energy_above_hull_meV_per_atom": 136, "magnetic_order": "antiferromagnetic"}, "notes_on_the_results": {"notes": ["By Löwdin's projections, Ga's p orbital along the axis of Vzz holds 0.73 electrons, and the two across it 0.91 each on average. These counts move charge from anions to cations, so they compare only between sites with like neighbours, and to about 0.03 electron. In our tests an imbalance of under 0.2 electron followed the gradient poorly.", "At La, Co and C, a coarser mesh of k-points may change the gradient by up to a quarter, or by 0.04 × 10²¹ V/m² where it is small."]}, "run_times": {"this_property": ["r²SCAN single point with electric field gradients, 2 runs (20 atoms, spin-polarised): 64 s (288 k-points) and 97 s (616 k-points) on 16 vCPUs (AMD EPYC).", "r²SCAN single point (20 atoms, 336 k-points, spin-polarised): 67 s on 16 vCPUs (AMD EPYC).", "Together these used 61 vCPU-minutes."]}}